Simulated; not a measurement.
{"formula": "Ca3AsN", "space_group": "Pm-3m", "property": "Bader charges", "method": {"name": "r²SCAN, with Bader's analysis of the density", "program": "our DFT code", "known_error": "In our tests on over 100 crystals, our DFT code's and VASP's mean charges of an element differed by 0.01 e in the median, and by about 0.3 e at most, in perchlorates, where our DFT code's match a calculation with all the electrons."}, "notes": ["A Bader charge is not an oxidation state: in a salt it's usually smaller, and in an alloy it also counts how the atoms share the space.", "Our own script averages the atoms' charges, and gives any maximum of the density on a bond between two like atoms of a non-metal or metalloid to those atoms.", "The remaining notes are on the crystal's structure and ground state.", "A real form can lie above another if it is made at high pressure or temperature. DFT can also misrank two forms, as r²SCAN puts rutile above anatase, and hcp Co above bcc."], "values": {"mean_charges_e": {"Ca": 1.4, "As": -2.13, "N": -2.05}, "mean_basin_volumes_Å3": {"Ca": 14.1, "As": 45.4, "N": 18.8}}, "structure": {"cell": {"a": 4.738}, "sites": [["Ca", "3c", 0, 0.5, 0.5], ["As", "1a", 0, 0, 0], ["N", "1b", 0.5, 0.5, 0.5]], "relaxed_in": "r²SCAN", "starting_structure": "a calculated one from the Materials Project"}, "ground_state": {"method": "r²SCAN", "program": "our DFT code", "energy_above_hull_meV_per_atom": 6, "magnetic_order": "none"}, "notes_on_the_results": {"notes": ["The remaining notes are on the crystal's structure and ground state.", "The crystal lies 6 meV per atom above another structure of this formula, a measured one (COD 1005009) in space group Pnma.", "At its size, the gap in r²SCAN is typically 20 to 40% too narrow, by our tests, and can be under half the real one."]}, "run_times": {"this_property": ["Our DFT code, r²SCAN single point with Bader charges (5 atoms, 500 k-points): 4 s on 4 vCPUs (AMD EPYC)."]}}